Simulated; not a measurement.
{"formula": "Zr2AlB2", "space_group": "Cmmm", "property": "optical response and colour of a metal", "method": {"name": "r²SCAN", "program": "dft", "known_error": "In our tests on 21 metals, its reflectance near 633 nm missed the measured one by 4 percentage points in the median, but by 19 to 28 in copper, TiN and AuAl₂, and in an earlier test by 38 in VN."}, "notes": ["The spectrum is that of independent particles, without local fields or spin–orbit coupling. The free electrons' damping isn't calculated, but taken as 0.1 eV. The transitions between bands are smeared by 0.1 eV, and their lifetimes, which would smooth peaks and dips, are left out.", "A reflectance is a flat surface's at normal incidence, and the colour is that of its mirror reflection in daylight. They and ε are means over polarisations. The film is free-standing and has that mean ε, and the sunlight is AM1.5G. The sphere is far smaller than the wavelength, and a value for a range is a mean over photon energy.", "The lowest plasmon is taken as the first energy at which ε₁ rises through zero with an ε₂ under 2, or under 5 if that zero is sharp. The strongest peak of energy loss can lie far higher. Over 8 eV ε₁ often grazes zero, so the plasmon can be many eV wide, and another zero could have counted. Its energy hasn't been tested against measurement."], "structure": {"cell": {"a": 3.187, "b": 11.961, "c": 3.593}, "sites": [["Zr", "4i", 0, 0.1399, 0], ["Al", "2c", 0.5, 0, 0.5], ["B", "4j", 0, 0.2861, 0.5]], "relaxed_in": "r²SCAN", "starting_structure": "a calculated one from the Open Quantum Materials Database"}, "values": {"unscreened_plasma_energy_of_free_electrons_eV": 3.76, "least_unscreened_plasma_energy_over_polarisations_eV": 3.17, "polarisation_of_plasmon_and_onset": "along c", "lowest_plasmon_eV": 18.67, "interband_onset_eV": null, "reflectance_percent": {"450 nm": 49, "550 nm": 47, "633 nm": 47, "650 nm": 47}, "permittivity_at_633_nm": {"ε1": 6.3, "ε2": 17}, "interband_ε2": {"0.5 eV": 35, "0.75 eV": 27, "1 eV": 25, "1.25 eV": 25, "1.5 eV": 22, "2 eV": 17, "3 eV": 17, "5 eV": 11}, "colour_CIELAB": {"L*": 74, "a*": 1, "b*": -2, "C*": 3}, "sunlight_absorbed_by_an_opaque_piece_percent": 48, "daylight_through_a_10_nm_film_percent": 25, "width_of_hyperbolic_range_eV": 0.0, "absorption_of_a_small_sphere_in_water_um2_per_um3": {"400 to 700 nm": 12, "700 to 1350 nm": 5.6}, "mean_interband_ε2_from_800_to_2500_nm": 26}, "ground_state": {"method": "r²SCAN", "program": "dft", "energy_above_hull_meV_per_atom": 80, "magnetic_order": "none"}, "notes_on_the_results": {"notes": ["The free electrons' plasma energy is 3.76 eV (3.6 along a, 3.2 along b and 4.4 along c). The plasmon is given for light polarised along c, where the crystal conducts best. That polarisation's ε₁ first rises through zero at 1.01 eV, but with an ε₂ of 21 that is too damped to count as a plasmon. The lowest zero that is sharp, or has little loss, is the plasmon at 18.67 eV.", "For light polarised along c, the ε₂ of the transitions between bands is already over 1 at 0.3 eV, the lowest energy that is looked at, so no onset is given. A clear window, in which it stays under 1 just above the plasmon, is looked for only where the plasmon lies under 5 eV.", "At 633 nm, depending on the polarisation, it reflects 49% along a, 48% along b and 43% along c, a contrast of 6 points.", "The absorption of a small sphere of it in water has no strong, clear peak between 0.5 and 5 eV, but rises to 44 μm² per μm³ by 5 eV. The sphere's plasmon needs ε₁ near −3.5 and a small ε₂.", "From 3.53 eV to 4.16 eV, ε₁ is negative for one polarisation and positive for another, and that is the widest of several such stretches. But to count as hyperbolic it has to be larger in size than ε₂ in both, and no such range is 0.05 eV wide. Within that stretch it comes nearest at 3.94 eV, where ε is −1.5 + 12i along a, −0.67 + 13i along b and 1.8 + 14i along c."]}, "run_times": {"this_property": ["r²SCAN single point with independent-particle optics (5 atoms, 900 k-points, 450-point k-mesh for the optics, 50 bands, k·p interpolation between the k-points): 44 s on 4 vCPUs (Intel Xeon)."]}}